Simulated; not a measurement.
{"formula": "Ba5Bi4", "space_group": "Cmce", "property": "effective masses", "method": {"name": "r²SCAN+rVV10 without spin–orbit coupling or phonons, as the bare bands' conductivity masses, averaged over each edge's carriers at 300 K", "program": "The DFT code and BoltzTraP2 26.3.1", "known_error": "Without spin–orbit coupling, masses in compounds of Tl, Pb, Bi, Po or At can be far off, and in our tests on two lead chalcogenides were about four times the measured ones or more."}, "notes": ["A carrier's mass is the harmonic mean over directions.", "The distance to the next band is the least at one k-point, among the states within 0.1 eV of the edge.", "Spin–orbit coupling on its heavy atoms can change the masses markedly.", "Coordinates of k are in the reciprocal axes of the conventional cell.", "The remaining notes are on the crystal's structure and ground state.", "The ground state's two gaps alone don't show whether spin–orbit coupling has inverted the bands.", "Without spin–orbit coupling, the gap in r²SCAN+rVV10 of a compound of Pb, Bi or Po can be far wider than the real one, as it is in PbTe and Bi₂Te₃.", "With spin–orbit coupling a gap in r²SCAN+rVV10 is usually too narrow, unless the bands are inverted, so it needn't be nearer the real one than the gap without."], "caution": "Some of these results are doubtful; see the notes after them.", "structure": {"cell": {"a": 18.035, "b": 9.2, "c": 9.244}, "sites": [["Ba", "4a", 0, 0, 0], ["Ba", "16g", 0.146, 0.1689, 0.335], ["Bi", "8d", 0.199, 0, 0], ["Bi", "8f", 0, 0.1175, 0.6176]], "relaxed_in": "r²SCAN+rVV10", "starting_structure": "a guess, made by putting other elements into another crystal's structure, and relaxing or resizing it with learned potentials"}, "values": {"electron_mass_mₑ": 1.3, "electron_masses_by_direction_mₑ": {"along c": 0.84, "along b": 1.3, "along a": 2.7}, "electron_density_of_states_mass_mₑ": 3.3, "effective_density_of_conduction_states_at_300_K_per_cm3": 1.5e+20, "conduction_bottom_at": "near k = (0, 0.02, 0.42)", "distance_to_the_next_conduction_band_eV": 0.0, "hole_mass_mₑ": 0.62, "hole_masses_by_direction_mₑ": {"along c": 0.36, "along b": 0.56, "along a": 4.2}, "hole_density_of_states_mass_mₑ": 0.78, "effective_density_of_valence_states_at_300_K_per_cm3": 1.7e+19, "valence_top_at": "Γ", "distance_to_the_next_valence_band_eV": 0.4}, "ground_state": {"method": "r²SCAN+rVV10", "program": "dft", "energy_above_hull_meV_per_atom": 0, "magnetic_order": "none"}, "notes_on_the_results": {"notes": ["Spin–orbit coupling may invert these bands, which would make these masses false."]}, "run_times": {"this_property": ["r²SCAN+rVV10 single point with band energies, 6 runs (18 atoms, 36 k-points): from 24 s (bands at 24 k-points) to 2.5 min (bands at 320 k-points) on 16 vCPUs (Intel Xeon), summing to 9.2 min.", "r²SCAN+rVV10 single point with band energies (18 atoms, 36 k-points, bands at 1 k-point): 32 s on 4 vCPUs (Intel Xeon).", "BoltzTraP2, band interpolation and Boltzmann transport (18 atoms, 6 bands, 636 irreducible k-points): 10 s on 4 vCPUs (Intel Xeon).", "Together these used 2.5 vCPU-hours."]}}